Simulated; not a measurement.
{"property": "binding of a point defect to a dislocation", "host": "AlAs", "host_structure": "zinc-blende", "dislocation": "perfect 60° dislocation", "burgers_vector": "1/2⟨110⟩, 4.02 Å long", "line": "⟨110⟩", "glide_plane": "{111}", "core": "As core", "form": "glide set, with a 5/7 ring and a single period (rings as seen along the line)", "defect": "Te in place of As", "series": ["Substitutes for As, and its vacancy, at the perfect 60° dislocation (As core) in AlAs, by defect", "Te in place of As at the dislocations of AlAs, by dislocation"], "definition": "The defect's energy in the perfect crystal less that at its best place found at the core, each over the same cell without it, so that a positive value means attraction. The defect is defined by the atoms added and removed, and may take any shape. The main value has the Fermi level at the middle of each method's own gap, and on each side the charge that HSE06 makes stable there, among those found. The cores' own bands keep their filling.", "cell": "A periodic cell of 576 atoms, 16.1 Å long along the line, has two straight dislocations of opposite sign. Each lies 20 Å from the nearest other, and the cell was strained to cancel its mean stress, except along the line. They were begun undissociated, and the cell is too small for widely split partials. The two cores are chemically unlike, and can carry opposite charges, which shifts each one's electrostatic potential. One dislocation takes the defect.", "method": "Plane-wave PAW DFT in our DFT code, at 0 K, with no vibrations or spin–orbit coupling. Every run has a cutoff of 330 eV (the middle of its fade, and below the program's default for many elements), with our DFT code's larger frozen core for As, and Gaussian smearing of 0.01 eV. r²SCAN relaxed the structures, at its own lattice. The values in HSE06 and a dielectric-dependent r²SCAN hybrid (12.1% exact exchange, which is 1/ε∞ in r²SCAN) are single points on those. Each supercell's energy follows our DFT code's search for lower electronic states, magnetic ones included. The reference is a perfect supercell of 576 atoms with the same length along the line. Forces are under 0.02 eV/Å, at the k-point (¼, ¼, ¼). Charged cells have Kumagai and Oba's correction, with r²SCAN's static permittivity (a mean of 10.3), and the two cells are aligned by the potential at the atoms farthest from the cores. A charge counts only where our own test finds its carriers bound to the defect, and not spread through the cell or along a core. A carrier that only a hybrid's own relaxation would trap is missed.", "search": "At the core the learned potential PET-MAD made 57 relaxations, from unlike sites and from random leaps. At each charge of the main search another learned potential relaxed 37 starts. DFT relaxed 26 structures: the lowest of those and some sites picked for their strain or bonding, and at other charges its own lowest and some with a bond opened. The perfect crystal was searched likewise, with 5 in DFT.", "known_errors": "This kind of calculation missed its small check against measurements. In Si, r²SCAN binds neutral O 44% and neutral B 90% more strongly than measured, and neutral Au 53% more weakly, though measurements average over sites. A weaker check of sites, mostly against images of nitride alloys, passed with 9 of 10: in eight cases in GaN, AlN and diamond (four from one experiment) r²SCAN puts the solute on the observed side of the core, as its size alone would, and in GaN it picks the dislocation that gathers more Al, but not the one that gathers more Mg. Binding energies in other hosts, and the charge levels, are unchecked. In 15 repeats, a cell with 1.8 times the atoms changed r²SCAN's binding by 0.025 eV (3%) on average, and by up to 0.08 eV (20%) for a charged dopant in GaAs. In 5, a longer line changed it by 0.016 eV (1%) on average. In 29 random cases, two searches from different seeds, one twice as wide and neither with exchanges of atoms, gave main values within 0.05 eV in 25. For a vacancy and an interstitial in SiC they differed by 0.6 and 0.7 eV (19 and 66%). In 6 cases the energy at some charge differed by over 0.1 eV, so the other charges and the levels are less sure. On 67 bindings in 14 semiconductors, r²SCAN in VASP differed by 0.024 eV (2%) on average, and at most by 0.18 eV (43%), for Cu in InP. That leaves out five in which VASP ended in another spin state, and those in which it gave no value. In 58 tests of r²SCAN, PBEsol and RPBE on small cells, these settings gave forces within 0.5% of those at 600 eV with the default cores.", "doubts": ["A charged defect's binding here includes the electrostatic potential of a charged line, which depends on the distance to the other core, and in a real crystal on its screening."], "charge": {"at_the_core": 1, "in_the_perfect_crystal": 1}, "binding_energy_eV": {"r²SCAN": 0.52, "HSE06": 0.49, "dielectric-dependent r²SCAN hybrid": 0.54}, "agreement": "All find attraction. They span 0.05 eV, or 10% of their mean size.", "by_charge": {"+2": {"r²SCAN at the core": "3 Al at 2.63–2.65 Å, 1.0 μB, but not stable while the clean core is neutral, so the core itself may hold these carriers", "r²SCAN in the perfect crystal": "not calculated"}, "+1": {"r²SCAN at the core": "3 Al at 2.62–2.65 Å, 0.0 μB", "r²SCAN in the perfect crystal": "4 Al at 2.69 Å, 0.0 μB", "binding_eV": {"r²SCAN": 0.52, "HSE06": 0.49}}, "0": {"r²SCAN at the core": "3 Al + 1 As at 2.59–3.07 Å, 1.0 μB, but not stable while the clean core is neutral, so the core itself may hold these carriers", "r²SCAN in the perfect crystal": "leaves electrons in a band"}, "−1": {"r²SCAN at the core": "3 Al at 2.52–2.57 Å, 0.0 μB, but not stable while the clean core is neutral, so the core itself may hold these carriers", "r²SCAN in the perfect crystal": "3 Al at 2.64 Å, 0.0 μB, and metastable, as freeing carriers to a band gains 0.52 eV"}, "−3": {"r²SCAN at the core": "changes the other dislocation's bonds, probably by passing carriers to it", "r²SCAN in the perfect crystal": "not calculated"}}, "charge_levels": {"about": "Transitions between the charges that count, in eV above the perfect crystal's valence edge, so with no shallow, hydrogen-like ones. HSE06 has only the charges that r²SCAN makes stable, or nearly so, in or near its gap, at the core or in the crystal. The core's are given only within the window in which the clean core stays neutral, as judged by the clean array's bands and by opening or forming a bond to trap two carriers, with like trials of one. Here it's narrowed by a deeper trap, which separate runs found by relaxing a guest's charged form without the guest.", "r²SCAN": {"crystal's_gap": 1.81, "in_the_perfect_crystal": "none found", "window": [0.59, 1.35], "at_the_core": "none found", "binding_eV_with_the_Fermi_level_at_the_window's_ends": [0.52, 0.52]}, "HSE06": {"crystal's_gap": 2.09, "in_the_perfect_crystal": "none found", "window": [0.83, 1.65], "at_the_core": "none found", "binding_eV_with_the_Fermi_level_at_the_window's_ends": [0.49, 0.49]}}, "by_place": {"about": "r²SCAN's binding at each unlike place that it relaxed, with the charge +1 there and in the perfect crystal.", "columns": ["x from the core's middle (Å)", "y", "the clean site's volume (% over the crystal's)", "nearest atoms", "binding (eV)"], "rows": [[-4.6, -0.1, -0.5, "3 Al at 2.62–2.65 Å", 0.52], [0.8, -0.2, 8.5, "2 Al + 1 As at 2.60–2.65 Å", 0.52], [4.0, -0.2, -1.8, "3 Al at 2.62–2.66 Å", 0.49], [-1.5, 3.2, 8.4, "4 Al at 2.71–2.88 Å", 0.36], [2.3, 3.2, 6.4, "4 Al at 2.70–2.78 Å", 0.32], [-1.3, -0.2, -4.3, "3 Al + 1 As at 2.63–2.69 Å", 0.04], [-0.9, -3.6, -7.6, "4 Al at 2.60–2.69 Å", 0.03], [10.3, 9.9, 0.0, "4 Al at 2.69–2.70 Å", -0.03, "between the dislocations"], [-1.5, -0.3, -4.3, "3 Al + 1 As at 2.63–2.70 Å", -0.35], [-2.5, -0.2, -4.3, "3 Al + 1 As at 2.63–2.79 Å", -0.54]]}, "structures_in_r²SCAN": {"about": "Of the main states. Atoms are given in Å from the guest, with z along the line, and at the core y normal to {111}. The crystal's nearest neighbours are 2.46 Å apart. A Löwdin charge depends on its basis, and suits only a comparison of the two places.", "clean_core": {"period_ang": 4.02, "in_8.03_ang_of_line": {"rings_of_3_4_5_or_7_atoms": {"5": 2, "7": 6}, "atoms_without_their_four_usual_neighbours": {"As bonded to 2 Al and 1 As": 2, "As bonded to 3 Al and 1 As": 2}}, "shortest_and_longest_bonds_ang": {"Al–As": [2.38, 2.6], "As–As": [2.46, 2.46]}, "least_and_greatest_bond_angle_deg": [81, 135]}, "at_the_core": {"ang_from_the_core's_middle": 4.6, "side": "level with its middle", "clean_site's_Voronoi_volume_percent_over_the_crystal's": -0.5, "clean_site's_neighbours": {"Al": 4}, "electron's_potential_energy_at_the_clean_site_over_the_far_atoms'_eV": 0.11, "nearest_atoms": "3 Al at 2.62–2.65 Å", "ang_off_its_site": 0.1, "host_atoms_that_moved_over_0.3_bonds": 1, "Lowdin_charge_e": 0.02, "moment_added_to_the_cell_muB": 0.0, "charge_correction_eV": 0.06, "atoms": ["Te 0.00 0.00 0.00", "Al -1.21 0.98 -2.11", "Al -1.20 0.99 2.12", "Al -0.74 -2.53 -0.19", "Al 3.46 0.99 0.07", "As 3.08 -0.23 -1.99", "As 0.33 -3.30 1.82", "As 3.26 -0.22 2.11", "As -0.54 3.38 -1.96", "As -0.54 3.38 2.04", "As 0.31 -3.31 -2.23", "As -0.07 0.07 -4.03", "As -0.05 0.07 4.05", "As -3.54 0.10 2.00", "Al 2.64 -2.59 1.73", "As -3.55 0.10 -2.04", "Al 2.62 -2.62 -2.29"]}, "in_the_perfect_crystal": {"nearest_atoms": "4 Al at 2.69 Å", "ang_off_its_site": 0.0, "host_atoms_that_moved_over_0.3_bonds": 0, "Lowdin_charge_e": 0.13, "moment_added_to_the_cell_muB": 0.0, "charge_correction_eV": 0.07, "atoms": ["Te 0.00 0.00 0.00", "Al -1.27 0.90 2.19", "Al -1.27 0.90 -2.19", "Al 2.54 0.90 0.00", "Al 0.00 -2.69 0.00", "As 0.01 -0.01 4.05", "As 0.01 -0.01 -4.05", "As 1.18 -3.31 2.04", "As -1.17 3.32 2.02", "As 1.18 -3.31 -2.04", "As 2.33 3.32 0.00", "As -2.35 -3.30 0.00", "As 3.51 -0.01 -2.04", "As 3.51 -0.01 2.04", "As -1.17 3.32 -2.02", "As -3.52 -0.01 -2.02", "As -3.52 -0.01 2.02"]}}, "run_times": ["r²SCAN relaxation of the host alone in the dipole's cell, with a search for lower electronic states, in our DFT code (576 atoms): 31 s on one H100.", "a search of a defect's sites and shapes, with the learned potential PET-MAD, 2 runs (576 atoms): 216 to 271 s each on 16 vCPUs (AMD EPYC, AMD EPYC 9755).", "r²SCAN relaxation of the defect in the dipole's cell, with a search for lower electronic states, in our DFT code, 26 runs (576 atoms): 32 to 191 s each on one H100.", "relaxations with a learned potential, and not DFT, 8 runs (576 atoms): 4 to 8 s each on one shared H100.", "r²SCAN relaxation of the host after the guest has left, in the dipole's cell, with a search for lower electronic states, in our DFT code, 6 runs (576 atoms): 31 to 41 s each on one H100.", "HSE06 single point of the defect in the dipole's cell, with a search for lower electronic states, in our DFT code, 4 runs (576 atoms): 57 to 73 s each on one H100.", "HSE06 single point of the host alone in the dipole's cell, with a search for lower electronic states, in our DFT code (576 atoms): 49 s on one H100.", "r²SCAN relaxation of carriers that the clean core traps, in the dipole's cell, with a search for lower electronic states, in our DFT code, 8 runs (576 atoms): 31 to 216 s each on one H100.", "HSE06 single point of carriers that the clean core traps, in the dipole's cell, with a search for lower electronic states, in our DFT code, 2 runs (576 atoms): 49 to 68 s each on one H100.", "dielectric-dependent r²SCAN hybrid single point of the defect in the dipole's cell, with a search for lower electronic states, in our DFT code (576 atoms): 90 s on one H100.", "dielectric-dependent r²SCAN hybrid single point of the host alone in the dipole's cell, with a search for lower electronic states, in our DFT code (576 atoms): 70 s on one H100.", "r²SCAN relaxation of the host alone in the perfect supercell, with a search for lower electronic states, in our DFT code (576 atoms): 24 s on one H100.", "r²SCAN relaxation of the defect in the perfect supercell, with a search for lower electronic states, in our DFT code, 5 runs (576 atoms): 30 to 81 s each on one H100.", "HSE06 single point of the defect in the perfect supercell, with a search for lower electronic states, in our DFT code, 2 runs (576 atoms): 54 to 57 s each on one H100.", "HSE06 single point of the host alone in the perfect supercell, with a search for lower electronic states, in our DFT code (576 atoms): 50 s on one H100.", "dielectric-dependent r²SCAN hybrid single point of the defect in the perfect supercell, with a search for lower electronic states, in our DFT code (576 atoms): 72 s on one H100.", "dielectric-dependent r²SCAN hybrid single point of the host alone in the perfect supercell, with a search for lower electronic states, in our DFT code (576 atoms): 72 s on one H100."]}